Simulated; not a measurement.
{"formula": "Ag2MnInSe4", "space_group": "I-4", "property": "phonon spectrum", "method": {"name": "harmonic phonons by finite displacements in r²SCAN+rVV10", "program": "The DFT code for the forces and phonopy 4.13 for the interpolation, with our own scripts for the force constants and sums", "known_error": "In our tests on crystals that r²SCAN makes magnetic metals, the highest optical frequency at Γ, without any longitudinal shift, was typically 4% from the measured one and at worst 19% (12 crystals), but it gave a stable ferromagnet (hcp Co) a large imaginary mode in two programs."}, "notes": ["The force constants are from frozen waves at 4 distinct wavevectors, on a superlattice that is at least 12 Å across. The softest waves were calculated again with more k-points.", "The electrons are smeared by 0.15 eV, which weakens any anomaly that comes from the Fermi surface.", "The sums over the modes are given whether or not the crystal survives to each temperature, and leave out anharmonicity, thermal expansion, the electrons' part and the spins' part.", "The k-points can move a metal's low modes far: in our tests a denser mesh raised one by half in one metal, and made a large imaginary one real in another.", "An instability that the Fermi surface causes between the calculated wavevectors could be missed, as could a weak one to a uniform strain.", "The Debye temperature is that of a Debye spectrum with the same mean frequency, and can lie far from the usual one, which rests on the sound waves.", "Wavevectors q are in the reciprocal axes of the conventional cell.", "The remaining notes are on the crystal's structure and ground state.", "Without a U, r²SCAN+rVV10 can turn an insulating sulfide or selenide with moments into a metal, as r²SCAN did GaV₄S₈ in our tests, though most such metals had no gap in HSE06 either.", "r²SCAN+rVV10 can give a metal moments that are too large, or that the real one lacks, and can choose the wrong order."], "caution": "Some of these results are doubtful; see the notes after them.", "values": {"has_imaginary_modes": false, "highest_frequency_cm-1": 243, "optical_frequencies_at_gamma_cm-1": [30, 30, 48, 54, 63, 63, 127, 127, 137, 152, 154, 161, 163, 163, 179, 201, 201, 207, 231, 238, 238], "frequencies_at_zone_boundary_cm-1": {"q = (1/2, 0, 1/2)": [24, 30, 37, 38, 47, 50, 58, 61, 90, 103, 123, 125, 147, 154, 160, 161, 164, 175, 198, 201, 203, 230, 240, 243], "q = (1/2, 1/2, 0)": [26, 27, 31, 32, 33, 40, 53, 60, 99, 115, 120, 122, 152, 156, 157, 158, 170, 182, 196, 198, 203, 236, 237, 243], "q = (0, 0, 1)": [27, 27, 36, 36, 39, 42, 51, 51, 81, 103, 132, 132, 151, 151, 159, 159, 163, 177, 199, 199, 200, 237, 237, 239]}, "dispersion_cm-1": {"(ζ, 0, 0)": {"ζ = 0": [0, 0, 0, 30, 30, 48, 54, 63, 63, 127, 127, 137, 152, 154, 161, 163, 163, 179, 201, 201, 207, 231, 238, 238], "ζ = 1/4*": [17, 23, 31, 35, 44, 48, 54, 61, 63, 121, 123, 134, 150, 155, 158, 163, 164, 177, 200, 201, 206, 230, 239, 240], "ζ = 1/2*": [27, 31, 34, 38, 49, 53, 54, 61, 86, 109, 115, 130, 146, 155, 160, 160, 164, 175, 199, 201, 204, 230, 240, 243], "ζ = 3/4*": [28, 33, 35, 38, 43, 44, 50, 55, 90, 105, 121, 130, 149, 154, 157, 161, 164, 176, 199, 200, 201, 234, 239, 241], "ζ = 1": [27, 27, 36, 36, 39, 42, 51, 51, 81, 103, 132, 132, 151, 151, 159, 159, 163, 177, 199, 199, 200, 237, 237, 239]}, "(ζ, ζ, 0)": {"ζ = 0": [0, 0, 0, 30, 30, 48, 54, 63, 63, 127, 127, 137, 152, 154, 161, 163, 163, 179, 201, 201, 207, 231, 238, 238], "ζ = 1/8*": [11, 14, 30, 33, 34, 48, 53, 61, 64, 124, 125, 136, 152, 154, 159, 163, 164, 178, 201, 201, 206, 231, 238, 240], "ζ = 1/4*": [21, 27, 30, 35, 45, 51, 57, 61, 68, 116, 122, 133, 151, 153, 158, 163, 166, 177, 199, 202, 204, 231, 239, 242], "ζ = 3/8*": [26, 29, 32, 34, 40, 43, 52, 62, 89, 114, 120, 127, 151, 154, 158, 160, 168, 180, 197, 200, 203, 233, 239, 242], "ζ = 1/2": [26, 27, 31, 32, 33, 40, 53, 60, 99, 115, 120, 122, 152, 156, 157, 158, 170, 182, 196, 198, 203, 236, 237, 243]}, "(0, 0, ζ)": {"ζ = 0": [0, 0, 0, 30, 30, 48, 54, 63, 63, 127, 127, 137, 152, 154, 161, 163, 163, 179, 201, 201, 207, 231, 238, 238], "ζ = 1/4*": [11, 11, 23, 30, 30, 47, 52, 61, 61, 128, 128, 134, 151, 154, 162, 162, 162, 178, 201, 201, 206, 233, 238, 238], "ζ = 1/2*": [20, 20, 31, 31, 41, 46, 51, 58, 58, 126, 129, 129, 151, 153, 161, 161, 163, 176, 200, 200, 204, 236, 238, 238], "ζ = 3/4*": [25, 25, 34, 34, 40, 44, 53, 53, 68, 113, 131, 131, 151, 152, 160, 160, 163, 176, 199, 199, 201, 237, 237, 238], "ζ = 1": [27, 27, 36, 36, 39, 42, 51, 51, 81, 103, 132, 132, 151, 151, 159, 159, 163, 177, 199, 199, 200, 237, 237, 239]}}, "density_of_states": {"bin_width_cm-1": 20, "percent_of_modes": [1, 17, 14, 3, 3, 5, 7, 13, 12, 6, 7, 8, 4]}, "mean_frequency_cm-1": 127, "mean_frequency_by_element_cm-1": {"Ag": 81, "Mn": 176, "In": 117, "Se": 140}, "debye_temperature_of_the_mean_frequency_K": 244, "widest_gap_cm-1": 23, "branch_groups": [{"branches": 12, "range_cm-1": [0, 137], "kinetic_energy_percent": {"Ag": 40, "Se": 36, "In": 15}}, {"branches": 6, "range_cm-1": [146, 182], "kinetic_energy_percent": {"Se": 78, "Ag": 20}}, {"branches": 3, "range_cm-1": [196, 207], "kinetic_energy_percent": {"Se": 61, "In": 37}}, {"branches": 3, "range_cm-1": [230, 243], "kinetic_energy_percent": {"Mn": 60, "Se": 40}}], "zero_point_energy_meV_per_atom": 23.6, "vibrational_free_energy_meV_per_atom": {"50 K": 22, "100 K": 14, "200 K": -14, "298 K": -54, "600 K": -219, "1000 K": -498}, "vibrational_entropy_J_per_K_mol_atoms": {"50 K": 9.3, "100 K": 19.5, "200 K": 34.0, "298 K": 43.4, "600 K": 60.5, "1000 K": 73.1}, "isochoric_heat_capacity_J_per_K_mol_atoms": {"50 K": 11.1, "100 K": 18.4, "200 K": 22.9, "298 K": 24.0, "600 K": 24.7, "1000 K": 24.9}, "isochoric_specific_heat_at_298_K_J_per_g_K": 0.273, "mean_on_site_force_constant_N_per_m": {"Ag": 59, "Mn": 121, "In": 126, "Se": 111}}, "structure": {"cell": {"a": 6.005, "c": 11.556}, "sites": [["Ag", "2a", 0, 0, 0], ["Ag", "2c", 0, 0.5, 0.25], ["Mn", "2b", 0, 0, 0.5], ["In", "2d", 0, 0.5, 0.75], ["Se", "8g", 0.2385, 0.2404, 0.6201]], "relaxed_in": "r²SCAN+rVV10", "starting_structure": "a calculated one from the Alexandria database"}, "ground_state": {"method": "r²SCAN+rVV10", "program": "dft", "energy_above_hull_meV_per_atom": 57, "magnetic_order": "ferromagnetic"}, "notes_on_the_results": {"notes": ["The zone's boundary is listed only where a wave doubles the cell. The softest mode there has 38% of its kinetic energy on Ag, 38% on Se and 19% on In. Ag moves furthest.", "Every element moves unusually far, at least in one direction, so the interpolation may have made a sound branch too soft. So the displacements are unsettled and may be far off, and the sums at 50 to 200 K are less sure than the rest.", "The forces are those of its calculated ferromagnetic order at 0 K.", "The dispersion's lines are in the reciprocal axes of the conventional cell, and run from Γ up to the wave that doubles the primitive cell. A point with * is interpolated, which is least sure for the lowest branches, and can make a real mode imaginary. Here the interpolation may well make the lowest modes too soft.", "The remaining notes are on the crystal's structure and ground state.", "The Mn ions lie on a symmetry axis and, by a rough count from the net moment, may have their d level partly filled. Uniform strains that split it led to no clearly lower state, but no run started from a Jahn–Teller distortion that alternates from ion to ion. So r²SCAN+rVV10 could have missed a gap that needs such a distortion, or an order of the orbitals or charges."]}, "run_times": {"this_property": ["r²SCAN+rVV10 single point, 85 runs (spin-polarised): from 17 s (8 atoms, 8×8×8 k-mesh) to 8.2 min (16 atoms, 512 k-points) on 16 vCPUs, summing to 4.3 h.", "phonopy, phonon spectrum and thermal properties from given force constants (8 atoms): 2 s on 4 vCPUs (AMD EPYC).", "phonopy, phonon density of states from given force constants (8 atoms): 1 s on 4 vCPUs (AMD EPYC).", "phonopy, phonon dispersion from given force constants (8 atoms): 1 s on 4 vCPUs (AMD EPYC).", "Together these used 69 vCPU-hours."]}}